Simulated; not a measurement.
{"formula": "Li2Te", "space_group": "Fm-3m", "property": "spin–orbit splittings at the band edges", "method": {"name": "r²SCAN with spin–orbit coupling", "program": "dft", "known_error": "In our tests on 11 semiconductors with no atom heavier than tellurium, r²SCAN's split-off energies were typically 5% under the measured ones (in Carrier and Wei, arXiv:cond-mat/0403409), while its gaps are usually too narrow, and its spin splittings have had only one test against measurement (Sakano et al., arXiv:1205.3005)."}, "notes": ["The bands, and so the gap, were made self-consistent with spin–orbit coupling, with no atom moved.", "The crystal has an inversion, which with time reversal keeps every level twofold, so no band's spins are split.", "The remaining notes are on the crystal's structure and ground state.", "The gap in r²SCAN is typically 20 to 30% too narrow, by our tests.", "With spin–orbit coupling a gap in r²SCAN is usually too narrow, so it needn't be nearer the real one than the gap without."], "caution": "The crystal's structure or ground state is in some doubt; see the notes after the results.", "values": {"r²SCAN_gap_without_the_coupling_eV": 2.94, "r²SCAN_gap_with_the_coupling_eV": 2.68, "valence_top_at": "Γ", "conduction_bottom_at": "X", "valence_split_off_energy_eV": 0.83, "valence_spin_splitting_meV": 0, "valence_spin_splitting_coefficient_α_eV_Å": 0, "conduction_spin_splitting_meV": 0, "conduction_spin_splitting_coefficient_α_eV_Å": 0}, "structure": {"cell": {"a": 6.512}, "sites": [["Li", "8c", 0.25, 0.25, 0.25], ["Te", "4a", 0, 0, 0]], "relaxed_in": "r²SCAN", "starting_structure": "a measured one from the Crystallography Open Database"}, "ground_state": {"method": "r²SCAN", "program": "dft", "energy_above_hull_meV_per_atom": 0, "magnetic_order": "none"}, "notes_on_the_results": {"notes": ["Without the coupling, the valence edge at Γ is a threefold level. With it, the edge there is fourfold, counting spins, and a twofold level lies 828 meV lower, which is the split-off energy.", "Without the coupling, the conduction edge isn't a threefold level that lies clear of the other bands, so it gets no split-off energy.", "The remaining notes are on the crystal's structure and ground state.", "Learned potentials relaxed some other structures of this formula and put them higher, and DFT didn't calculate them, so one may still be lower."]}, "run_times": {"this_property": ["r²SCAN+SOC single point with band energies (3 atoms, 5×5×5 k-mesh, with a search for the band edges over many further k-points): 3 s on 4 vCPUs (AMD EPYC)."]}}